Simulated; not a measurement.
{"formula": "Zr2Pd9In", "space_group": "P4/mmm", "property": "Bader charges", "method": {"name": "r²SCAN, with Bader's analysis of the density", "program": "our DFT code", "known_error": "In our tests on over 100 crystals, our DFT code's and VASP's mean charges of an element differed by 0.01 e in the median, and by about 0.3 e at most, in perchlorates, where our DFT code's match a calculation with all the electrons."}, "notes": ["Sites are numbered by element in the order of the structure's list, and are given only where an element's atoms differ by 0.05 e or more.", "A Bader charge is not an oxidation state: in a salt it's usually smaller, and in an alloy it also counts how the atoms share the space.", "Our own script averages the atoms' charges, and gives any maximum of the density on a bond between two like atoms of a non-metal or metalloid to those atoms.", "Electrons between the atoms, as in an electride, count as an atom's unless the density has a maximum there."], "structure": {"cell": {"a": 3.999, "c": 11.997}, "sites": [["Zr", "2g", 0, 0, 0.3301], ["Pd", "1c", 0.5, 0.5, 0], ["Pd", "2e", 0, 0.5, 0.5], ["Pd", "2h", 0.5, 0.5, 0.3343], ["Pd", "4i", 0, 0.5, 0.1697], ["In", "1a", 0, 0, 0]], "relaxed_in": "r²SCAN", "starting_structure": "a calculated one from the Alexandria database"}, "values": {"mean_charges_e": {"Zr": 1.82, "Pd": -0.49, "In": 0.81}, "charges_of_unlike_sites_e": {"Pd1": -0.33, "Pd2": -0.58, "Pd3": -0.57, "Pd4": -0.46}, "mean_basin_volumes_Å3": {"Zr": 12.4, "Pd": 16.9, "In": 14.9}}, "ground_state": {"method": "r²SCAN", "program": "our DFT code", "energy_above_hull_meV_per_atom": 0, "magnetic_order": "none"}, "run_times": {"this_property": ["Our DFT code, r²SCAN single point with Bader charges (12 atoms, 486 k-points): 20 s on 4 vCPUs (AMD EPYC)."]}}